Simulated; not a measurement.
{"formula": "GdHoO2Se", "space_group": "P3m1", "property": "magnetic ground state among collinear orders", "method": {"name": "r²SCAN", "program": "our DFT code", "known_error": "On compounds whose moments are Gd's in our tests, it told rightly whether a magnet has a net moment or is an antiferromagnet in 74 of 88, and gave a net moment to 14 of the 68 antiferromagnets. Its competing phases and elements may have used any of our builds. Put on one zero, their energies agreed within 0.13 meV per atom in nine of ten, but about one magnetic run in fifty ended in another state."}, "notes": ["The moments are spins alone, and a site's is that within a sphere whose radius is about 0.4 of its atom's shortest bond.", "Ho is calculated as trivalent, with its 4f electrons held in the core, so their moment and levels are left out. Its PAW file is pslibrary's, regenerated with an added f projector that was set by agreement with VASP.", "The gap in r²SCAN is usually too narrow, but the 4f levels that are left out, above all Pr's and Tb's, can really lie inside a wide gap, and make the real one narrower still.", "The nearest spins form triangles, whose three spins can't all be opposed. So a non-collinear order, which this search leaves out, may be lower."], "caution": "Some of these results are doubtful; see the notes after them.", "structure": {"cell": {"a": 3.846, "c": 6.816}, "sites": [["Gd", "1a", 0, 0, 0], ["Ho", "1b", "1/3", "2/3", 0.4187], ["O", "1a", 0, 0, 0.3393], ["O", "1b", "1/3", "2/3", 0.0892], ["Se", "1c", "2/3", "1/3", 0.7061]], "relaxed_in": "r²SCAN", "starting_structure": "a calculated one from the Open Quantum Materials Database"}, "values": {"magnetic_order_without_the_4f_moments_of_Ho": "antiferromagnetic", "kind_of_order_is_decided_in_this_method": true, "net_moment_without_the_4f_moments_of_Ho_μB_per_formula_unit": 0.0, "site_moments_without_the_4f_moments_of_Ho_μB": {"Gd": [6.86, -6.86]}, "list_of_orders": [{"order": "the ground state's order (spins opposed in 2/3 of the Gd–Gd pairs at 3.85 Å, 1/3 at 6.66 Å and none at 6.82 Å)", "energy_meV_per_magnetic_atom": -2.6}, {"order": "spins opposed in 2/3 of the Gd–Gd pairs at 3.85 Å, 1/3 at 6.66 Å and all at 6.82 Å", "energy_meV_per_magnetic_atom": -2.6}, {"order": "spins opposed in 2/3 of the Gd–Gd pairs at 3.85 Å, 2/3 at 6.66 Å and none at 6.82 Å", "energy_meV_per_magnetic_atom": -2.6}, {"order": "spins opposed in 2/3 of the Gd–Gd pairs at 3.85 Å, 2/3 at 6.66 Å and all at 6.82 Å", "energy_meV_per_magnetic_atom": -2.6}, {"order": "parallel spins", "energy_meV_per_magnetic_atom": 0}]}, "ground_state": {"method": "r²SCAN", "program": "our DFT code", "energy_above_hull_meV_per_atom": 4}, "notes_on_the_results": {"notes": ["By their coarse meshes of k-points, the list's energies can be several meV off.", "Spins are opposed in 2/3 of the Gd–Gd pairs at 3.85 Å. The spins form (110) layers 1.9 Å apart, two up and two down.", "This is the lowest state found from six collinear starts. The list's distances and energies, per Gd, are from rougher runs with fewer k-points, on the structure relaxed from parallel spins. With the full k-points, and relaxed only where that promised a gain, this state lies 2.6 meV per Gd below parallel spins. Relaxing this order promised next to no gain, so its structure is the one to which the parallel start relaxed. The list leaves out further states, from 0.0 up."]}}